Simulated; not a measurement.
{"formula": "LaCo4Si4", "space_group": "I4/m", "property": "plasma frequency and Fermi velocity", "method": {"name": "r²SCAN", "program": "The DFT code and BoltzTraP2 26.3.1", "known_error": "In our tests on 28 metals, its plasma frequencies missed the measured ones by 13% in the median and were mostly too high, most of all in the magnets Fe and FeSn, at 1.7 and 2.6 times the measured."}, "notes": ["BoltzTraP2 interpolated the bands from 574 irreducible k-points. The sums over the Fermi surface are at 300 K, without spin–orbit coupling, averaged over magnetic domains. The plasma frequency is Drude's, unscreened. All electrons are taken to have one mean free path λ, which isn't calculated. Correlations that make electrons heavier are left out.", "These are the figures of the magnetic order that is given, and can change much with that order.", "The remaining notes are on the crystal's structure and ground state.", "r²SCAN puts the magnetic metals Cr, Fe and Co too low in energy beside many of their compounds, so one that has been made can seem unstable, most of all where that element is among its competing phases.", "r²SCAN can give a metal moments that are too large, or that the real one lacks, and can choose the wrong order."], "caution": "The crystal's structure or ground state is in some doubt; see the notes after the results.", "values": {"plasma_frequency_eV": 2.22, "rms_fermi_velocity_1e5_m_per_s": 3.13, "resistivity_times_mean_free_path_1e-16_ohm_m2": 33.3, "lowest_plasma_frequency_eV": 2.09, "highest_plasma_frequency_eV": 2.45, "resistivity_times_mean_free_path_along_best_axis_1e-16_ohm_m2": 27.9, "resistivity_times_mean_free_path_along_worst_axis_1e-16_ohm_m2": 36.9}, "structure": {"cell": {"a": 7.863, "c": 4.144}, "sites": [["La", "2a", 0, 0, 0], ["Co", "8h", 0.1135, 0.3934, 0], ["Si", "8h", 0.21, 0.6635, 0]], "relaxed_in": "r²SCAN", "starting_structure": "a calculated one from the Alexandria database"}, "ground_state": {"method": "r²SCAN", "program": "dft", "energy_above_hull_meV_per_atom": 72, "magnetic_order": "antiferromagnetic", "kind_of_order_is_decided_in_this_method": false}, "notes_on_the_results": {"notes": ["The plasma frequency is 2.09 eV in the ab plane and 2.45 along c, with a root mean square of 2.22. On their own k-mesh, these sums have 0.27 states per eV and atom at the Fermi level.", "The resistivity times λ is 36.9 × 10⁻¹⁶ Ω m² in the ab plane and 27.9 along c, with a harmonic mean of 33.3.", "The remaining notes are on the crystal's structure and ground state.", "The magnetic order is undecided, since the lowest states are too close to rank with confidence.", "In its magnetic order, a distortion strains the crystal by up to 0.3%, which is averaged out in the structure that is given."]}, "run_times": {"this_property": ["r²SCAN single point with band energies, 6 runs (18 atoms, 384 k-points, spin-polarised): from 52 s (bands at 91 k-points) to 3.3 min (bands at 320 k-points) on 16 vCPUs, summing to 11 min.", "BoltzTraP2, band interpolation and Boltzmann transport, 3 runs (18 atoms): from 5 s (16 bands, 91 irreducible k-points) to 6 s (18 bands, 574 irreducible k-points) on 4 vCPUs (Intel Xeon), summing to 16 s.", "Together these used 3.0 vCPU-hours."]}}